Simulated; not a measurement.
{"formula": "RuAgZn", "space_group": "P4/nmm", "property": "orbital make-up of the electronic states", "method": {"name": "r²SCAN, with Löwdin's projections of the states", "program": "our DFT code", "known_error": "In our tests on 61 crystals, our DFT code and VASP agreed within 0.05 eV on a centre and 1 point on a share nine times in ten, but another choice of orbitals often changes a share by 10 to 60% of itself, and typically moves a centre by 0.1 eV, or by 0.3 for an early metal's d and 0.7 for a metal's p."}, "notes": ["Our DFT code projects the states on free atoms' orbitals, made orthogonal by Löwdin's method, and our own script averages over energy, so counts and shares are approximate.", "A shell's centre is the mean energy of the middle 80% of its filled states, over all its element's atoms, and its marks are the means around their 10% and 90% points. Its count includes its share of the bonds, so a formally empty shell has one too.", "In our tests against measurement (in arXiv:1505.05245 and arXiv:2007.11150), r²SCAN put the d states of Zn and Cd 1.6 to 3.2 eV too high.", "Energies are from the Fermi level, and states are counted down to −12 eV, or −17 for Zn 3d. A shell may have gaps between its marks, so its centre is a mean and needn't be a level. Weight in a distant band can pull a mark far out, and the centre too.", "Densities of states are of both spins, and are converged to about 5%, except beside narrow peaks and in dips. Those at the Fermi level are averaged over about 0.1 eV, so beside a steep edge they take in its tail.", "The rest of the states lies in shells that aren't named, such as most elements' outer s, or in no orbital, as between the atoms. Most metals' empty p shells aren't projected on, so their neighbours' counts and shares take in part of that weight."], "values": {"filled_shells": {"Ru 4d": {"electrons_per_atom": 7.4, "centre_eV": -2.88, "lower_mark_eV": -5.3, "upper_mark_eV": -0.8}, "Ag 4d": {"electrons_per_atom": 9.9, "centre_eV": -5.05, "lower_mark_eV": -6.5, "upper_mark_eV": -3.8}, "Zn 3d": {"electrons_per_atom": 10.0, "centre_eV": -7.43, "lower_mark_eV": -7.8, "upper_mark_eV": -6.6}}, "states_at_the_fermi_level_per_eV_per_atom": 0.45, "mean_states_per_eV_per_atom_in_ranges_from_the_fermi_level": {"−1.5 to 0 eV": 0.53, "−0.3 to 0 eV": 0.48, "0 to 0.3 eV": 0.44, "0 to 1.5 eV": 0.5}, "shares_at_the_fermi_level_percent": {"Ru 4d": 67, "Ag 4d": 3, "Zn 3d": 1, "the rest": 29}, "states_at_the_fermi_level_per_eV_per_atom_of_its_element": {"Ru 4d": 0.91, "Ag 4d": 0.035, "Zn 3d": 0.014}}, "structure": {"origin_choice": 2, "cell": {"a": 2.8, "c": 11.32}, "sites": [["Ru", "2c", 0.25, 0.25, 0.0718], ["Ag", "2c", 0.25, 0.25, 0.404], ["Zn", "2c", 0.25, 0.25, 0.77]], "relaxed_in": "r²SCAN", "starting_structure": "a calculated one from the Alexandria database"}, "ground_state": {"method": "r²SCAN", "program": "our DFT code", "energy_above_hull_meV_per_atom": 25, "magnetic_order": "none"}, "notes_on_the_results": {"notes": ["Within 1.5 eV of the Fermi level the density of states, per eV and atom and averaged over about 0.1 eV, is highest (0.73) at the lower end of that range. Within 1.5 eV of the Fermi level it is lowest (0.24) at +0.45 eV."]}, "run_times": {"this_property": ["Our DFT code, r²SCAN single point with density of states (6 atoms, 676 k-points, 3,174-point k-mesh for the density of states): 43 s on 4 vCPUs (AMD EPYC)."]}}